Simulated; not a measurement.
{"formula": "Zr3NiRhCuAl3", "space_group": "P-6", "property": "relaxed structure and formation energy", "method": {"name": "r²SCAN", "program": "dft", "known_error": "On alloys and other crystals with few anions or none in our tests, it missed measured formation enthalpies by 0.05 eV per atom and volumes by 1.5% on average. Its competing phases and elements may have used one too. Put on one zero, their energies agreed within 0.13 meV per atom in nine of ten, but about one magnetic run in fifty ended in another state."}, "notes": ["A learned potential took the relaxation's first steps, and DFT finished it. No distortion of lower symmetry was looked for, except any that an order of spins or orbitals brings, so the crystal may be unstable against one.", "The hull is built from a list of measured and predicted phases of these elements, in the same method. Most of those were relaxed by a learned potential and then loosely by DFT, which in a few left the potential's cell as it was.", "In our tests the cohesive energies of 22 transition metals missed by 0.4 eV per atom on average, and a compound carries its elements' errors in proportion.", "The states at the Fermi level are averaged over about 0.1 eV.", "The formation energy is relative to ω-Zr (lower in r²SCAN than its usual form), ferromagnetic fcc Ni, fcc Rh, fcc Cu and fcc Al.", "Our list of phases has no other structure of this formula, so none was compared."], "values": {"formation_energy_eV_per_atom": -0.706, "energy_above_hull_meV_per_atom": 2, "cohesive_energy_eV_per_atom": 5.35, "band_gap_eV": 0.0, "states_at_fermi_level_per_eV_per_atom": 0.31, "unenhanced_sommerfeld_coefficient_mJ_per_K2_per_mol_of_atoms": 0.74, "density_g_per_cm3": 6.47, "volume_Å3_per_atom": 16.53, "magnetic_order": "none", "dimensions_of_bonding": 3, "is_polar": false, "nearest_neighbours_Å": {"Ni–Al": 2.45, "Cu–Al": 2.67, "Rh–Al": 2.71, "Zr–Rh": 2.74}, "neighbours": {"Zr": "2 Rh at 2.74 Å, 2 Cu at 2.78 Å, 1 Ni at 2.82 Å, 6 Al (4 at 3.02 and 2 at 3.03 Å) and 6 Zr (2 at 3.52, 2 at 3.64 and 2 at 3.72 Å)", "Ni": "6 Al at 2.45 Å and 3 Zr at 2.82 Å", "Rh": "3 Al at 2.71 Å and 6 Zr at 2.74 Å", "Cu": "3 Al at 2.67 Å and 6 Zr at 2.78 Å", "Al": "2 Ni at 2.45 Å, 1 Cu at 2.67 Å, 1 Rh at 2.71 Å, 2 Al at 2.96 Å and 6 Zr (4 at 3.02 and 2 at 3.03 Å)"}, "shortest_distances_of_other_pairs_Å": {"Ni–Ni": 3.52, "Rh–Rh": 3.52, "Cu–Cu": 3.52}, "lowest_mixture_of_other_formulas": [{"formula": "Zr3NiCu2Al3", "space_group": "P-62m", "share_of_atoms": 0.5, "formation_energy_eV_per_atom": -0.569, "structure_is_from": "OQMD"}, {"formula": "Zr3NiRh2Al3", "space_group": "P-62m", "share_of_atoms": 0.5, "formation_energy_eV_per_atom": -0.845, "structure_is_from": "OQMD"}], "energy_above_that_mixture_meV_per_atom": 2}, "structure": {"cell": {"a": 6.982, "c": 3.524}, "sites": [["Zr", "3j", 0.0042, 0.4062, 0], ["Ni", "1a", 0, 0, 0], ["Rh", "1d", "1/3", "2/3", 0.5], ["Cu", "1f", "2/3", "1/3", 0.5], ["Al", "3k", 0.2466, 0.2425, 0.5]], "relaxed_in": "r²SCAN", "before_relaxation": {"source": "a calculated one from the Open Quantum Materials Database", "space_group": "P-6", "cell": {"a": 7.036, "c": 3.531}, "sites": [["Zr", "3j", 0.004, 0.4041, 0], ["Ni", "1a", 0, 0, 0], ["Rh", "1d", "1/3", "2/3", 0.5], ["Cu", "1f", "2/3", "1/3", 0.5], ["Al", "3k", 0.2486, 0.2449, 0.5]]}}, "notes_on_the_results": {"notes": ["No lower state came from starting with parallel spins."]}, "run_times": {"relaxation_and_ground_state": ["The learned potential PET-OMat, first guess at the structure, which DFT may not use (9 atoms): 7 s on 4 vCPUs (Intel Xeon).", "r²SCAN single point, 5 runs (9 atoms): from 17 s (250 k-points, light settings) to 35 s (686 k-points) on 4 vCPUs (AMD EPYC), summing to 1.9 min.", "r²SCAN relaxation, 2 runs (9 atoms): 11 s (297 k-points, 6 steps) and 21 s (686 k-points, 4 steps) on 16 vCPUs (AMD EPYC).", "r²SCAN single point with band energies (9 atoms, 396 k-points, bands at 204 k-points): 16 s on 16 vCPUs (AMD EPYC).", "Together these used 21 vCPU-minutes."]}}